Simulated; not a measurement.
{"material": "amorphous BGaO₃ on monolayer MoS₂", "family": "amorphous insulators on monolayer channels", "design": {"channel": "MoS2", "host": "Ga", "guest": "B", "share": 0.5, "nitrogen": 0}, "what": "one periodic stack of amorphous BGaO₃ and monolayer MoS₂, with two interfaces", "formula": "Ga28Mo12B28H8O88S24", "method": "A stack is periodic, with one perfect trigonal prismatic sheet of 12 formula units between the two faces of a film of the insulator. The film was melted and quenched alone by the learned potential PET-MAD, with every mass set to 25 u, and four hydrogens on each face, which extra anions balance (two H₂O in an oxide). Restraints kept it within 21 Å, the anions apart, and each hydrogen on an anion near its face. That potential, with D3's dispersion, laid the sheet on the film and set the stack's height. Then r²SCAN+rVV10 relaxed its atoms for up to about eight steps at Γ, and r²SCAN at one other k-point lined up the sheet and the film's middle by the potentials at their atoms. The insulator's edges are medians over 6 cells of the glass alone, which PET-MAD quenched and r²SCAN relaxed. They are from PBE0 with 1/ε∞ of exact exchange, in one snapshot of PET-MAD's zero-point and 300 K vibrations. The sheet is cut from the 2H crystal, as r²SCAN+rVV10 relaxes that. Its edges are the free sheet's in HSE06, each moved as spin–orbit coupling moves r²SCAN's. The code is our DFT code, but for the crystal, the spin–orbit shifts and the glass's ε∞, which are VASP's.", "check_against_measurements": {"summary": "This method failed its check, against 20 barriers for holes by photoemission on MoS₂ and WS₂ of one or more layers. A change of insulator was 1.31 eV off (root mean square), where 0.5 was allowed and predicting no change gives 1.28. The values were 1.0 eV off, and the worst, one each of TiO₂ and ZnO, 2.5 eV. Three changes of channel on silica were 0.95 eV off, against 0.57. Six conduction edges by internal photoemission were from 0.4 eV too low to 1.4 eV too high. These figures are from before hydrogen was tethered to the anions in the melt. The channel's gap, which the barrier for electrons subtracts, is unchecked, as are the density, the permittivity and the bonds.", "properties": {}}, "caveats": ["The barriers rest on the dipoles of the film's faces, which the potential and the assumed amount of hydrogen set, and the standard errors leave that out. The potential feels no long-range field, and nothing keeps a film unpolarised. So a stack's barriers are for the film's middle, between faces whose own can differ by 2 eV. An insulator that is grown on a sheet may meet it quite differently, and its screening of the sheet's gap isn't included.", "A stack has a gap if r²SCAN gives it over 0.3 eV at its one k-point. The others are averaged in, and the mean is unsound if they are the majority.", "By our own rule, a cell is partly crystallised if its cations' strongest Bragg peak is over half a perfect crystal's. Glassy ones have 0.15 to 0.4 of it, and some lie between.", "The hybrid's gaps of these glasses can miss those of real films by about 2 eV either way. Silica's is 9.9 eV against a measured 8.9 (Afanas'ev and Stesmans, 2000).", "The quick quench leaves defects in some films, such as molecules of water, or silicon with under four anions."], "this_stack": {"electron_barrier_ev": 1.858, "hole_barrier_ev": 2.994, "r2scan_gap_at_one_k_point_ev": 2.108}, "mean_of_all_stacks": {"electron_barrier_ev": 1.226, "hole_barrier_ev": 3.627, "percent_with_a_gap": 100.0}, "partly_crystallised": false, "strongest_bragg_peak_of_the_cations": 0.15, "closest_pair_across_without_hydrogen": {"atoms": "S–Ga", "angstrom": 2.72}, "hydrogens_on_no_anion": 0, "oxygens_with_two_or_more_hydrogens": 2, "quench_ps": 15.0, "structure_from_learned_potential": {"lattice_angstrom": [[11.0, 0.0, 0.0], [-5.5, 9.526, 0.0], [0.0, 0.0, 26.891]], "sites_fractional": [["Mo", 0.1415, 0.6512, 0.0595], ["S", 0.806, 0.3174, 0.0021], ["S", 0.807, 0.3168, 0.1173], ["Mo", 0.3074, 0.9833, 0.0601], ["S", 0.9723, 0.6506, 0.0026], ["S", 0.9746, 0.651, 0.1178], ["Mo", 0.1405, 0.1504, 0.0594], ["S", 0.806, 0.8153, 0.0024], ["S", 0.8075, 0.819, 0.1179], ["Mo", 0.3075, 0.4848, 0.06], ["S", 0.9738, 0.1505, 0.0012], ["S", 0.9729, 0.1487, 0.1163], ["Mo", 0.4737, 0.8173, 0.0599], ["S", 0.1417, 0.4849, 0.0017], ["S", 0.1414, 0.4855, 0.1171], ["Mo", 0.473, 0.3164, 0.061], ["S", 0.1408, 0.9828, 0.0021], ["S", 0.1411, 0.9851, 0.1179], ["Mo", 0.6394, 0.6497, 0.0607], ["S", 0.3092, 0.3189, 0.0028], ["S", 0.3053, 0.3172, 0.1179], ["Mo", 0.8065, 0.9838, 0.0591], ["S", 0.4743, 0.6508, 0.0023], ["S", 0.4732, 0.6512, 0.1183], ["Mo", 0.6395, 0.1497, 0.0599], ["S", 0.3078, 0.8177, 0.0019], ["S", 0.3072, 0.8168, 0.1178], ["Mo", 0.8058, 0.4836, 0.0603], ["S", 0.4731, 0.1507, 0.0026], ["S", 0.4733, 0.1492, 0.1182], ["Mo", 0.9738, 0.8176, 0.0603], ["S", 0.6377, 0.482, 0.0034], ["S", 0.64, 0.4838, 0.1188], ["Mo", 0.9745, 0.3174, 0.0592], ["S", 0.6396, 0.984, 0.0017], ["S", 0.641, 0.9839, 0.1174], ["Ga", 0.9217, 0.1363, 0.795], ["O", 0.9531, 0.8963, 0.8893], ["Ga", 0.1268, 0.4308, 0.4351], ["B", 0.1385, 0.081, 0.4103], ["O", 0.4325, 0.5233, 0.3264], ["B", 0.1575, 0.2866, 0.7434], ["O", 0.7563, 0.6684, 0.4821], ["O", 0.6705, 0.381, 0.73], ["Ga", 0.5688, 0.883, 0.4289], ["B", 0.7243, 0.7622, 0.4609], ["O", 0.769, 0.5077, 0.4267], ["O", 0.2405, 0.8905, 0.6044], ["O", 0.9746, 0.1323, 0.5401], ["O", 0.3234, 0.8469, 0.7815], ["O", 0.5356, 0.4648, 0.4158], ["O", 0.7992, 0.9004, 0.4714], ["B", 0.9932, 0.2611, 0.5194], ["O", 0.1005, 0.6223, 0.7178], ["O", 0.6356, 0.9319, 0.6595], ["B", 0.1881, 0.6257, 0.6825], ["O", 0.9984, 0.2064, 0.6362], ["O", 0.6353, 0.3022, 0.8866], ["O", 0.9272, 0.254, 0.3008], ["B", 0.6778, 0.2596, 0.6262], ["O", 0.9206, 0.6913, 0.2624], ["O", 0.2394, 0.1693, 0.6136], ["O", 0.261, 0.4055, 0.7211], ["O", 0.123, 0.0381, 0.4587], ["Ga", 0.3923, 0.3575, 0.2921], ["B", 0.9163, 0.8428, 0.6694], ["O", 0.0368, 0.9437, 0.553], ["O", 0.9126, 0.9525, 0.6465], ["O", 0.2466, 0.6575, 0.5341], ["O", 0.4786, 0.8749, 0.485], ["O", 0.5727, 0.2683, 0.6505], ["Ga", 0.8997, 0.713, 0.8974], ["B", 0.1269, 0.0744, 0.287], ["B", 0.3786, 0.9384, 0.6042], ["O", 0.1967, 0.223, 0.297], ["O", 0.0935, 0.3904, 0.3681], ["O", 0.8774, 0.439, 0.8768], ["B", 0.8782, 0.6164, 0.6322], ["O", 0.8587, 0.5788, 0.5839], ["Ga", 0.1503, 0.0153, 0.7735], ["O", 0.4873, 0.438, 0.6186], ["O", 0.5554, 0.0423, 0.7215], ["Ga", 0.1528, 0.6948, 0.7816], ["Ga", 0.4529, 0.5917, 0.3887], ["O", 0.2657, 0.7109, 0.3164], ["Ga", 0.4246, 0.4265, 0.4718], ["B", 0.3591, 0.8009, 0.3504], ["O", 0.8951, 0.8244, 0.7197], ["O", 0.1731, 0.1756, 0.8946], ["O", 0.7055, 0.1593, 0.6454], ["O", 0.58, 0.807, 0.7522], ["Ga", 0.3525, 0.588, 0.5556], ["O", 0.1235, 0.5827, 0.4543], ["O", 0.459, 0.2345, 0.3142], ["O", 0.9073, 0.747, 0.3424], ["O", 0.4768, 0.4576, 0.2378], ["O", 0.0805, 0.2936, 0.7806], ["Ga", 0.0473, 0.2172, 0.3383], ["B", 0.5858, 0.0318, 0.6675], ["O", 0.1552, 0.5183, 0.2641], ["B", 0.145, 0.6429, 0.4998], ["B", 0.9331, 0.7449, 0.7496], ["O", 0.7297, 0.3265, 0.583], ["O", 0.741, 0.5484, 0.8997], ["B", 0.5864, 0.2952, 0.3401], ["Ga", 0.3247, 0.0484, 0.3365], ["B", 0.788, 0.5031, 0.717], ["O", 0.75, 0.0595, 0.8242], ["O", 0.0432, 0.6873, 0.8823], ["Ga", 0.6546, 0.0, 0.7668], ["O", 0.3145, 0.4723, 0.4332], ["O", 0.5375, 0.5961, 0.6862], ["B", 0.9249, 0.6547, 0.3141], ["O", 0.5269, 0.1593, 0.4377], ["B", 0.9065, 0.8997, 0.8423], ["B", 0.2775, 0.64, 0.2748], ["O", 0.9856, 0.0172, 0.2827], ["Ga", 0.8365, 0.0721, 0.6667], ["O", 0.1958, 0.0023, 0.2881], ["O", 0.2312, 0.3979, 0.5739], ["O", 0.3691, 0.2585, 0.5051], ["B", 0.5642, 0.3101, 0.6966], ["O", 0.9389, 0.5465, 0.3281], ["O", 0.0433, 0.0966, 0.3846], ["Ga", 0.0452, 0.0836, 0.5979], ["O", 0.3783, 0.9306, 0.3595], ["Ga", 0.4371, 0.4521, 0.7368], ["Ga", 0.8597, 0.8285, 0.2917], ["O", 0.2374, 0.9935, 0.7115], ["O", 0.4674, 0.5295, 0.5271], ["O", 0.3163, 0.9607, 0.5035], ["Ga", 0.9715, 0.9966, 0.4976], ["O", 0.0251, 0.2712, 0.4704], ["Ga", 0.3542, 0.1107, 0.4624], ["O", 0.6088, 0.7317, 0.4301], ["Ga", 0.3573, 0.3328, 0.5708], ["O", 0.8489, 0.603, 0.7525], ["B", 0.4212, 0.925, 0.516], ["O", 0.332, 0.7386, 0.6874], ["Ga", 0.5202, 0.6297, 0.2633], ["B", 0.6567, 0.4721, 0.3977], ["Ga", 0.3534, 0.9162, 0.7191], ["O", 0.0489, 0.8101, 0.7785], ["B", 0.4946, 0.5546, 0.6359], ["O", 0.4469, 0.9894, 0.649], ["B", 0.9994, 0.5577, 0.8611], ["O", 0.463, 0.65, 0.6148], ["O", 0.0706, 0.5472, 0.8224], ["O", 0.9797, 0.3542, 0.5481], ["O", 0.4354, 0.2912, 0.7106], ["O", 0.3967, 0.6901, 0.2487], ["B", 0.7521, 0.4319, 0.8878], ["O", 0.0659, 0.7039, 0.5109], ["O", 0.8289, 0.0863, 0.7324], ["O", 0.529, 0.5268, 0.7925], ["O", 0.9855, 0.0093, 0.8105], ["O", 0.1494, 0.5432, 0.6415], ["B", 0.6051, 0.1386, 0.4028], ["O", 0.7491, 0.457, 0.5112], ["O", 0.652, 0.4365, 0.3482], ["Ga", 0.1448, 0.8601, 0.5469], ["B", 0.7644, 0.5497, 0.4748], ["O", 0.6331, 0.2121, 0.3577], ["Ga", 0.5064, 0.7529, 0.6831], ["O", 0.1387, 0.1559, 0.726], ["O", 0.6663, 0.0584, 0.4067], ["O", 0.2968, 0.1322, 0.8103], ["O", 0.4614, 0.9452, 0.5652], ["O", 0.4359, 0.7589, 0.3799], ["Ga", 0.0742, 0.3826, 0.6072], ["O", 0.6892, 0.78, 0.2729], ["B", 0.7793, 0.4541, 0.5599], ["O", 0.8261, 0.5159, 0.6681], ["Ga", 0.0286, 0.4544, 0.3154], ["O", 0.0036, 0.295, 0.21], ["O", 0.2738, 0.1104, 0.3951], ["O", 0.7875, 0.7791, 0.828], ["Ga", 0.2679, 0.1548, 0.6801], ["Ga", 0.635, 0.7096, 0.7907], ["O", 0.9434, 0.7571, 0.6411], ["H", 0.9491, 0.311, 0.1855], ["H", 0.0777, 0.3885, 0.2211], ["H", 0.8945, 0.6231, 0.2362], ["H", 0.9339, 0.2408, 0.2643], ["H", 0.5495, 0.3055, 0.8884], ["H", 0.1019, 0.0778, 0.8995], ["H", 0.2215, 0.2061, 0.9259], ["H", 0.2639, 0.1561, 0.8405]]}, "structure_after_r2scan": {"lattice_angstrom": [[11.0, 0.0, 0.0], [-5.5, 9.526, 0.0], [0.0, 0.0, 26.891]], "sites_fractional": [["Mo", 0.159, 0.6079, 0.0616], ["S", 0.825, 0.2745, 0.0039], ["S", 0.825, 0.2727, 0.1198], ["Mo", 0.3252, 0.9404, 0.0618], ["S", 0.9907, 0.6053, 0.004], ["S", 0.9929, 0.6083, 0.1204], ["Mo", 0.1581, 0.1067, 0.0615], ["S", 0.8256, 0.771, 0.0026], ["S", 0.8255, 0.7746, 0.1191], ["Mo", 0.3259, 0.4411, 0.062], ["S", 0.9922, 0.1079, 0.003], ["S", 0.9903, 0.1047, 0.1188], ["Mo", 0.492, 0.7739, 0.0615], ["S", 0.1593, 0.4413, 0.0036], ["S", 0.1598, 0.4422, 0.1192], ["Mo", 0.4918, 0.2732, 0.0628], ["S", 0.159, 0.9403, 0.0034], ["S", 0.1582, 0.9405, 0.1197], ["Mo", 0.6581, 0.606, 0.0618], ["S", 0.3267, 0.2745, 0.0043], ["S", 0.3236, 0.2733, 0.1203], ["Mo", 0.8249, 0.9401, 0.0603], ["S", 0.4921, 0.6067, 0.0036], ["S", 0.4925, 0.6081, 0.12], ["Mo", 0.6583, 0.1065, 0.0617], ["S", 0.3251, 0.7743, 0.0034], ["S", 0.3257, 0.7739, 0.1198], ["Mo", 0.8251, 0.4404, 0.0628], ["S", 0.492, 0.1078, 0.0041], ["S", 0.4918, 0.1058, 0.1203], ["Mo", 0.9925, 0.7736, 0.0615], ["S", 0.6579, 0.4381, 0.0052], ["S", 0.6582, 0.4409, 0.1209], ["Mo", 0.9924, 0.2739, 0.0615], ["S", 0.6575, 0.9408, 0.003], ["S", 0.6594, 0.9397, 0.1193], ["Ga", 0.9146, 0.154, 0.7923], ["O", 0.9157, 0.9284, 0.892], ["Ga", 0.1357, 0.4421, 0.4333], ["B", 0.1481, 0.0935, 0.4094], ["O", 0.4452, 0.5311, 0.3243], ["B", 0.1487, 0.3008, 0.74], ["O", 0.7588, 0.679, 0.4826], ["O", 0.6614, 0.3966, 0.7294], ["Ga", 0.5618, 0.8846, 0.4295], ["B", 0.7299, 0.7732, 0.4598], ["O", 0.7795, 0.5219, 0.4275], ["O", 0.2306, 0.8908, 0.6035], ["O", 0.9745, 0.1442, 0.5383], ["O", 0.3123, 0.8629, 0.7818], ["O", 0.5448, 0.4746, 0.4165], ["O", 0.8101, 0.9125, 0.467], ["B", 0.9952, 0.2742, 0.518], ["O", 0.0915, 0.6275, 0.7225], ["O", 0.6239, 0.9383, 0.6595], ["B", 0.1764, 0.6319, 0.6856], ["O", 0.9905, 0.216, 0.6343], ["O", 0.5984, 0.3261, 0.8903], ["O", 0.9291, 0.2575, 0.3011], ["B", 0.6749, 0.2702, 0.6266], ["O", 0.9372, 0.6982, 0.2595], ["O", 0.2331, 0.1805, 0.6122], ["O", 0.2566, 0.418, 0.7183], ["O", 0.1355, 0.0584, 0.459], ["Ga", 0.3927, 0.3615, 0.29], ["B", 0.9075, 0.8546, 0.668], ["O", 0.0351, 0.9534, 0.5515], ["O", 0.9014, 0.9611, 0.6436], ["O", 0.2371, 0.6663, 0.5352], ["O", 0.4693, 0.8714, 0.4857], ["O", 0.5698, 0.2801, 0.6501], ["Ga", 0.8485, 0.7409, 0.9034], ["B", 0.1284, 0.0766, 0.2871], ["B", 0.3695, 0.9418, 0.6038], ["O", 0.1984, 0.2256, 0.2971], ["O", 0.1041, 0.4002, 0.3664], ["O", 0.8363, 0.4723, 0.8753], ["B", 0.8833, 0.6303, 0.6329], ["O", 0.8791, 0.5918, 0.5847], ["Ga", 0.14, 0.0313, 0.7719], ["O", 0.4835, 0.4502, 0.6185], ["O", 0.5451, 0.051, 0.721], ["Ga", 0.1398, 0.7132, 0.7847], ["Ga", 0.4603, 0.5972, 0.3868], ["O", 0.265, 0.7129, 0.3158], ["Ga", 0.4321, 0.439, 0.4718], ["B", 0.3588, 0.8035, 0.3497], ["O", 0.8829, 0.8383, 0.7181], ["O", 0.1626, 0.2011, 0.8909], ["O", 0.6977, 0.1663, 0.6454], ["O", 0.5683, 0.816, 0.7526], ["Ga", 0.3485, 0.6007, 0.555], ["O", 0.1361, 0.5964, 0.4518], ["O", 0.4626, 0.2422, 0.3128], ["O", 0.8855, 0.7345, 0.3373], ["O", 0.4687, 0.4569, 0.2342], ["O", 0.0708, 0.3119, 0.776], ["Ga", 0.0523, 0.2241, 0.3378], ["B", 0.5753, 0.0388, 0.6674], ["O", 0.1589, 0.5209, 0.2625], ["B", 0.144, 0.6529, 0.4973], ["B", 0.9219, 0.7614, 0.7491], ["O", 0.7338, 0.3409, 0.5846], ["O", 0.6929, 0.5716, 0.9028], ["B", 0.5851, 0.2992, 0.3414], ["Ga", 0.3309, 0.0558, 0.3359], ["B", 0.7798, 0.5185, 0.717], ["O", 0.7436, 0.0751, 0.8226], ["O", 0.9951, 0.7195, 0.8869], ["Ga", 0.6459, 0.0098, 0.7659], ["O", 0.3207, 0.4771, 0.4308], ["O", 0.531, 0.6065, 0.6863], ["B", 0.9237, 0.6537, 0.3106], ["O", 0.5283, 0.1655, 0.4434], ["B", 0.891, 0.9236, 0.8423], ["B", 0.2796, 0.6437, 0.274], ["O", 0.9876, 0.0183, 0.2814], ["Ga", 0.8273, 0.0823, 0.6646], ["O", 0.1977, 0.0048, 0.2889], ["O", 0.2289, 0.4121, 0.5751], ["O", 0.3741, 0.2718, 0.5062], ["B", 0.5575, 0.322, 0.6956], ["O", 0.9401, 0.5478, 0.3265], ["O", 0.0495, 0.1043, 0.3842], ["Ga", 0.0394, 0.0931, 0.5966], ["O", 0.3784, 0.9332, 0.3593], ["Ga", 0.43, 0.4602, 0.7365], ["Ga", 0.8615, 0.829, 0.2851], ["O", 0.2272, 0.0049, 0.71], ["O", 0.4626, 0.5408, 0.5269], ["O", 0.312, 0.9646, 0.5035], ["Ga", 0.9781, 0.0125, 0.4957], ["O", 0.0313, 0.2848, 0.4693], ["Ga", 0.3535, 0.1199, 0.4648], ["O", 0.6101, 0.7392, 0.4309], ["Ga", 0.3543, 0.3457, 0.5705], ["O", 0.8381, 0.6195, 0.7522], ["B", 0.414, 0.9259, 0.5162], ["O", 0.3205, 0.7466, 0.6884], ["Ga", 0.5225, 0.6324, 0.2587], ["B", 0.6661, 0.4815, 0.3985], ["Ga", 0.3423, 0.9268, 0.7187], ["O", 0.0392, 0.8285, 0.777], ["B", 0.4886, 0.5654, 0.6361], ["O", 0.4372, 0.9987, 0.6483], ["B", 0.9622, 0.5937, 0.8648], ["O", 0.4558, 0.6605, 0.615], ["O", 0.0503, 0.585, 0.8316], ["O", 0.98, 0.3669, 0.5464], ["O", 0.4273, 0.3011, 0.7088], ["O", 0.4012, 0.6975, 0.2491], ["B", 0.7104, 0.4596, 0.8893], ["O", 0.0619, 0.7128, 0.5055], ["O", 0.8194, 0.0943, 0.7307], ["O", 0.5205, 0.5367, 0.7923], ["O", 0.977, 0.0269, 0.8094], ["O", 0.1326, 0.5489, 0.6445], ["B", 0.6011, 0.1423, 0.4072], ["O", 0.7574, 0.4719, 0.5125], ["O", 0.6577, 0.4397, 0.3496], ["Ga", 0.136, 0.8616, 0.5458], ["B", 0.7731, 0.5636, 0.4756], ["O", 0.6199, 0.2087, 0.3611], ["Ga", 0.4948, 0.7605, 0.6833], ["O", 0.1275, 0.1684, 0.7231], ["O", 0.6634, 0.0625, 0.4107], ["O", 0.2889, 0.1575, 0.8056], ["O", 0.4537, 0.9457, 0.5657], ["O", 0.4368, 0.7616, 0.3789], ["Ga", 0.0694, 0.3945, 0.6069], ["O", 0.696, 0.78, 0.2606], ["B", 0.7908, 0.4681, 0.5609], ["O", 0.822, 0.53, 0.6685], ["Ga", 0.0333, 0.4591, 0.3141], ["O", 0.019, 0.2741, 0.2136], ["O", 0.2811, 0.1188, 0.3942], ["O", 0.7815, 0.7939, 0.8263], ["Ga", 0.2595, 0.1661, 0.6788], ["Ga", 0.626, 0.7191, 0.7902], ["O", 0.9412, 0.771, 0.6411], ["H", 0.9623, 0.2763, 0.1865], ["H", 0.0892, 0.3726, 0.2201], ["H", 0.9561, 0.6511, 0.2328], ["H", 0.9393, 0.2402, 0.2649], ["H", 0.5107, 0.3243, 0.8942], ["H", 0.0838, 0.1089, 0.8985], ["H", 0.2104, 0.2382, 0.922], ["H", 0.261, 0.1797, 0.8371]]}, "definitions": "The barrier for holes is the channel's valence edge less the insulator's, and that for electrons is the insulator's conduction edge less the channel's. By our own rule, the glass's valence edge passes over one filled level for every 20 anions, which in oxides usually puts it 0.2 to 0.7 eV under the highest, and with nitrogen can put it further. Its conduction edge passes over up to as many empty levels that are spread over fewer than ten atoms.", "run_times": ["r²SCAN and HSE06 on the channel in our DFT code, 2 runs (3 to 12 atoms): 8 to 30 s each on 16 vCPUs (AMD EPYC, Intel Xeon).", "melt, quench and vibrations of the glass with PET-MAD, 6 runs (125 atoms): 2,624 to 2,868 s each on 4 vCPUs (AMD EPYC).", "r²SCAN relaxation of the glass in our DFT code, 6 runs (125 atoms): 252 to 735 s each on 16 vCPUs (AMD EPYC).", "levels of the glass in our DFT code, once with HSE06 and twice with dielectric-dependent PBE0, 6 runs (125 atoms): 274 to 539 s each on 16 vCPUs (AMD EPYC, Intel Xeon).", "melt and quench of the film with PET-MAD, 16 runs (152 atoms): 1,190 to 2,886 s each on 4 vCPUs (AMD EPYC, Intel Xeon).", "relaxation of the sheet on the film with PET-MAD and D3, 16 runs (188 atoms): 301 to 707 s each on 4 vCPUs (AMD EPYC, Intel Xeon).", "r²SCAN+rVV10 relaxation of the stack in our DFT code, 16 runs (188 atoms): 65 to 284 s each on 16 vCPUs (AMD EPYC, Intel Xeon)."]}